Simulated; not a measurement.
{"series": "The ions of MoClₙ(NMe2), in the gas", "what_changes": "the number of Cl ligands, n", "about": "These values are gathered from the members' own records, and the series may have further members that aren't given here. A pair of members is compared in the methods that have both. The methods disagree on it if two put it in opposite orders, each by more than any stated margin, and it's otherwise too close to tell if one is within that margin. Signs are counted likewise. A percentage is null where the mean size is within the margin. Agreement between methods doesn't show that they're right.", "quantities": [{"quantity": "the vertical ionisation energy, in eV", "methods_and_checks": ["Single points in PySCF, in a triple-zeta basis with diffuse functions (quadruple zeta for CCSD(T)), on ωB97X-D3(BJ) structures, with a shared spin–orbit shift and, unless the value is vertical, zero-point energy. A member may never have been made. The check that follows covers only the members that are marked as within it. On 24 measured vertical ionisation energies of transition metals' compounds (d⁰ and d¹⁰ halides and oxides, metallocenes and two carbonyls), ωB97M-V is off by a mean of 0.22 eV (2.3%), which passes the limit of 5% that was set beforehand, as do its trends."], "members": [{"member": "Mo(NMe2)", "note": "In the reference determinant of B2GP-PLYP-D3(BJ), Mo(NMe2)⁺ at the neutral's structure is a mixture of spins (⟨S²⟩ is 6.63, against 6.00 for a pure quintet), which makes B2GP-PLYP-D3(BJ) less sure.", "ωB97M-V": 6.19, "PBE0-D3(BJ)": 6.13, "r²SCAN-D4": 6.1, "B2GP-PLYP-D3(BJ)": 6.26, "CCSD(T)": 6.17}, {"member": "MoCl(NMe2)", "note": "In the reference determinant of B2GP-PLYP-D3(BJ), MoCl(NMe2)⁺ at the neutral's structure is a mixture of spins (⟨S²⟩ is 4.18, against 3.75 for a pure quartet), which makes B2GP-PLYP-D3(BJ) less sure.", "ωB97M-V": 7.48, "PBE0-D3(BJ)": 7.49, "r²SCAN-D4": 7.54, "B2GP-PLYP-D3(BJ)": 7.66, "CCSD(T)": 7.6}, {"member": "MoCl2(NMe2)", "note": "In the reference determinant of B2GP-PLYP-D3(BJ), MoCl2(NMe2)⁺ at the neutral's structure is a mixture of spins (⟨S²⟩ is 2.21, against 2.00 for a pure triplet), which makes B2GP-PLYP-D3(BJ) less sure.", "ωB97M-V": 8.22, "PBE0-D3(BJ)": 8.08, "r²SCAN-D4": 7.83, "B2GP-PLYP-D3(BJ)": 8.09, "CCSD(T)": 8.07}, {"member": "MoCl3(NMe2)", "note": "In the reference determinant of B2GP-PLYP-D3(BJ), MoCl3(NMe2)⁺ at the neutral's structure is a mixture of spins (⟨S²⟩ is 1.16, against 0.75 for a pure doublet), which makes B2GP-PLYP-D3(BJ) less sure.", "ωB97M-V": 7.96, "PBE0-D3(BJ)": 7.75, "r²SCAN-D4": 7.48, "B2GP-PLYP-D3(BJ)": 7.92, "CCSD(T)": 7.72}, {"member": "MoCl4(NMe2)", "note": "In the reference determinant of B2GP-PLYP-D3(BJ), MoCl4(NMe2) is a mixture of spins (⟨S²⟩ is 1.00, against 0.75 for a pure doublet), which makes B2GP-PLYP-D3(BJ) less sure.", "ωB97M-V": 8.79, "PBE0-D3(BJ)": 8.5, "r²SCAN-D4": 8.15, "B2GP-PLYP-D3(BJ)": 7.89}], "agreement": {"margin": 0.05, "all methods": {"on_each_member's_sign": {"agree": 5, "disagree": 0}, "on_each_pair's_order": {"agree": 7, "disagree": 2, "too_close_to_tell": 1}}, "PBE0-D3(BJ) against ωB97M-V": {"on_each_member's_sign": {"agree": 5, "disagree": 0}, "on_each_pair's_order": {"agree": 10, "disagree": 0}, "mean_difference": -0.138, "mean_absolute_difference_as_percent_of_the_mean_size": 1.8, "mean_absolute_difference_in_changes_between_members_as_percent_of_their_mean_size": 12.6}, "r²SCAN-D4 against ωB97M-V": {"on_each_member's_sign": {"agree": 5, "disagree": 0}, "on_each_pair's_order": {"agree": 9, "disagree": 1}, "mean_difference": -0.308, "mean_absolute_difference_as_percent_of_the_mean_size": 4.3, "mean_absolute_difference_in_changes_between_members_as_percent_of_their_mean_size": 30.1}, "B2GP-PLYP-D3(BJ) against ωB97M-V": {"on_each_member's_sign": {"agree": 5, "disagree": 0}, "on_each_pair's_order": {"agree": 8, "disagree": 1, "too_close_to_tell": 1}, "mean_difference": -0.164, "mean_absolute_difference_as_percent_of_the_mean_size": 3.4, "mean_absolute_difference_in_changes_between_members_as_percent_of_their_mean_size": 39.7}, "CCSD(T) against ωB97M-V": {"on_each_member's_sign": {"agree": 4, "disagree": 0}, "on_each_pair's_order": {"agree": 6, "disagree": 0}, "mean_difference": -0.0725, "mean_absolute_difference_as_percent_of_the_mean_size": 1.8, "mean_absolute_difference_in_changes_between_members_as_percent_of_their_mean_size": 18.4}}}, {"quantity": "the adiabatic ionisation energy, in eV", "methods_and_checks": ["Single points in PySCF, in a triple-zeta basis with diffuse functions (quadruple zeta for CCSD(T)), on ωB97X-D3(BJ) structures, with a shared spin–orbit shift and, unless the value is vertical, zero-point energy. A member may never have been made. Each ion has the lowest form that any start reached. Other isomers weren't searched for, and may lie lower. The check that follows covers only the members that are marked as within it. On 23 measured adiabatic ionisation energies of transition metals' compounds (small oxides, carbonyls, Cp compounds and three monofluorides), ωB97M-V is off by a mean of 0.22 eV (2.9%), which passes the limit of 5% that was set beforehand, as do its trends."], "members": [{"member": "Mo(NMe2)", "ωB97M-V": 6.14, "PBE0-D3(BJ)": 6.09, "r²SCAN-D4": 6.07, "B2GP-PLYP-D3(BJ)": 6.14, "CCSD(T)": 6.06}, {"member": "MoCl(NMe2)", "ωB97M-V": 6.9, "PBE0-D3(BJ)": 6.86, "r²SCAN-D4": 6.79, "B2GP-PLYP-D3(BJ)": 6.87, "CCSD(T)": 6.9}, {"member": "MoCl2(NMe2)", "note": "In the reference determinant of B2GP-PLYP-D3(BJ), MoCl2(NMe2)⁺ is a mixture of spins (⟨S²⟩ is 2.26, against 2.00 for a pure triplet), which makes B2GP-PLYP-D3(BJ) less sure.", "ωB97M-V": 7.73, "PBE0-D3(BJ)": 7.62, "r²SCAN-D4": 7.45, "B2GP-PLYP-D3(BJ)": 7.67, "CCSD(T)": 7.65}, {"member": "MoCl3(NMe2)", "note": "In the reference determinant of B2GP-PLYP-D3(BJ), MoCl3(NMe2)⁺ is a mixture of spins (⟨S²⟩ is 1.00, against 0.75 for a pure doublet), which makes B2GP-PLYP-D3(BJ) less sure.", "ωB97M-V": 7.64, "PBE0-D3(BJ)": 7.44, "r²SCAN-D4": 7.25, "B2GP-PLYP-D3(BJ)": 7.48, "CCSD(T)": 7.45}, {"member": "MoCl4(NMe2)", "note": "In ωB97M-V the form found of MoCl4(NMe2)⁺ lies 1.14 eV above MoCl4 and NMe2⁺ (rearranged), so it's at best metastable, and a loose complex of those would be lower. In the reference determinant of B2GP-PLYP-D3(BJ), MoCl4(NMe2) is a mixture of spins (⟨S²⟩ is 1.00, against 0.75 for a pure doublet), which makes B2GP-PLYP-D3(BJ) less sure.", "ωB97M-V": 8.53, "PBE0-D3(BJ)": 8.26, "r²SCAN-D4": 8.03, "B2GP-PLYP-D3(BJ)": 7.77}], "agreement": {"margin": 0.05, "all methods": {"on_each_member's_sign": {"agree": 5, "disagree": 0}, "on_each_pair's_order": {"agree": 10, "disagree": 0}}, "PBE0-D3(BJ) against ωB97M-V": {"on_each_member's_sign": {"agree": 5, "disagree": 0}, "on_each_pair's_order": {"agree": 10, "disagree": 0}, "mean_difference": -0.134, "mean_absolute_difference_as_percent_of_the_mean_size": 1.8, "mean_absolute_difference_in_changes_between_members_as_percent_of_their_mean_size": 10.9}, "r²SCAN-D4 against ωB97M-V": {"on_each_member's_sign": {"agree": 5, "disagree": 0}, "on_each_pair's_order": {"agree": 10, "disagree": 0}, "mean_difference": -0.27, "mean_absolute_difference_as_percent_of_the_mean_size": 3.7, "mean_absolute_difference_in_changes_between_members_as_percent_of_their_mean_size": 20.3}, "B2GP-PLYP-D3(BJ) against ωB97M-V": {"on_each_member's_sign": {"agree": 5, "disagree": 0}, "on_each_pair's_order": {"agree": 10, "disagree": 0}, "mean_difference": -0.202, "mean_absolute_difference_as_percent_of_the_mean_size": 2.7, "mean_absolute_difference_in_changes_between_members_as_percent_of_their_mean_size": 29.4}, "CCSD(T) against ωB97M-V": {"on_each_member's_sign": {"agree": 4, "disagree": 0}, "on_each_pair's_order": {"agree": 6, "disagree": 0}, "mean_difference": -0.0875, "mean_absolute_difference_as_percent_of_the_mean_size": 1.2, "mean_absolute_difference_in_changes_between_members_as_percent_of_their_mean_size": 10.3}}}, {"quantity": "the adiabatic electron affinity, in eV", "methods_and_checks": ["Single points in PySCF, in a triple-zeta basis with diffuse functions (quadruple zeta for CCSD(T)), on ωB97X-D3(BJ) structures, with a shared spin–orbit shift and, unless the value is vertical, zero-point energy. A member may never have been made. Each ion has the lowest form that any start reached. Other isomers weren't searched for, and may lie lower. The check that follows covers only the members that are marked as within it. On 36 measured adiabatic electron affinities of transition metals' compounds (mostly oxides and carbonyls, with only two halides), ωB97M-V is off by a mean of 0.20 eV (9.8%), which passes the limit of 12% that was set beforehand, as do its trends."], "members": [{"member": "Mo(NMe2)", "note": "In the reference determinant of B2GP-PLYP-D3(BJ), Mo(NMe2)⁻ is a mixture of spins (⟨S²⟩ is 6.49, against 6.00 for a pure quintet), which makes B2GP-PLYP-D3(BJ) less sure.", "ωB97M-V": 0.66, "PBE0-D3(BJ)": 0.41, "r²SCAN-D4": 0.4, "B2GP-PLYP-D3(BJ)": 0.51, "CCSD(T)": 0.7}, {"member": "MoCl(NMe2)", "note": "The quartet of MoCl(NMe2)⁻ lies too close to its sextet to be sure of its spin.", "ωB97M-V": 1.07, "PBE0-D3(BJ)": 1.07, "r²SCAN-D4": 1.01, "B2GP-PLYP-D3(BJ)": 0.99, "CCSD(T)": 1.07}, {"member": "MoCl2(NMe2)", "ωB97M-V": 1.4, "PBE0-D3(BJ)": 1.27, "r²SCAN-D4": 1.21, "B2GP-PLYP-D3(BJ)": 1.21, "CCSD(T)": 1.3}, {"member": "MoCl3(NMe2)", "ωB97M-V": 2.27, "PBE0-D3(BJ)": 2.07, "r²SCAN-D4": 1.94, "B2GP-PLYP-D3(BJ)": 2.0, "CCSD(T)": 2.19}, {"member": "MoCl4(NMe2)", "note": "In the reference determinant of B2GP-PLYP-D3(BJ), MoCl4(NMe2) is a mixture of spins (⟨S²⟩ is 1.00, against 0.75 for a pure doublet), which makes B2GP-PLYP-D3(BJ) less sure.", "ωB97M-V": 3.76, "PBE0-D3(BJ)": 3.47, "r²SCAN-D4": 3.26, "B2GP-PLYP-D3(BJ)": 3.57}], "agreement": {"margin": 0.05, "all methods": {"on_each_member's_sign": {"agree": 5, "disagree": 0}, "on_each_pair's_order": {"agree": 10, "disagree": 0}}, "PBE0-D3(BJ) against ωB97M-V": {"on_each_member's_sign": {"agree": 5, "disagree": 0}, "on_each_pair's_order": {"agree": 10, "disagree": 0}, "mean_difference": -0.174, "mean_absolute_difference_as_percent_of_the_mean_size": 9.5, "mean_absolute_difference_in_changes_between_members_as_percent_of_their_mean_size": 9.5}, "r²SCAN-D4 against ωB97M-V": {"on_each_member's_sign": {"agree": 5, "disagree": 0}, "on_each_pair's_order": {"agree": 10, "disagree": 0}, "mean_difference": -0.268, "mean_absolute_difference_as_percent_of_the_mean_size": 14.6, "mean_absolute_difference_in_changes_between_members_as_percent_of_their_mean_size": 13.8}, "B2GP-PLYP-D3(BJ) against ωB97M-V": {"on_each_member's_sign": {"agree": 5, "disagree": 0}, "on_each_pair's_order": {"agree": 10, "disagree": 0}, "mean_difference": -0.176, "mean_absolute_difference_as_percent_of_the_mean_size": 9.6, "mean_absolute_difference_in_changes_between_members_as_percent_of_their_mean_size": 5.7}, "CCSD(T) against ωB97M-V": {"on_each_member's_sign": {"agree": 4, "disagree": 0}, "on_each_pair's_order": {"agree": 6, "disagree": 0}, "mean_difference": -0.035, "mean_absolute_difference_as_percent_of_the_mean_size": 4.1, "mean_absolute_difference_in_changes_between_members_as_percent_of_their_mean_size": 9.7}}}, {"quantity": "the peak of the total cross section for ionisation by electrons, in Å²", "methods_and_checks": ["The binary-encounter-Bethe (BEB) model, on PySCF's Hartree–Fock orbitals with its threshold moved to DFT's ionisation energy, or on G₀W₀'s levels from ωB97X-D3(BJ). Both have core potentials beyond Ne. On 1 measured peak cross section of a transition metal's compound, BEB on Hartree–Fock's levels is off by 0.30 Å² (2.0%), but that is too few to judge."], "members": [{"member": "Mo(NMe2)", "BEB on Hartree–Fock's levels": 14.2, "BEB on G₀W₀'s levels": 16.5}, {"member": "MoCl(NMe2)", "BEB on Hartree–Fock's levels": 15.8, "BEB on G₀W₀'s levels": 18.4}, {"member": "MoCl2(NMe2)", "BEB on Hartree–Fock's levels": 17.9, "BEB on G₀W₀'s levels": 21.0}, {"member": "MoCl3(NMe2)", "BEB on Hartree–Fock's levels": 20.3, "BEB on G₀W₀'s levels": 24.0}, {"member": "MoCl4(NMe2)", "note": "In the reference determinant of B2GP-PLYP-D3(BJ), MoCl4(NMe2) is a mixture of spins (⟨S²⟩ is 1.00, against 0.75 for a pure doublet), which makes B2GP-PLYP-D3(BJ) less sure.", "BEB on Hartree–Fock's levels": 23.3, "BEB on G₀W₀'s levels": 27.5}], "agreement": {"BEB on G₀W₀'s levels against BEB on Hartree–Fock's levels": {"on_each_member's_sign": {"agree": 5, "disagree": 0}, "on_each_pair's_order": {"agree": 10, "disagree": 0}, "mean_difference": 3.18, "mean_absolute_difference_as_percent_of_the_mean_size": 17.4, "mean_absolute_difference_in_changes_between_members_as_percent_of_their_mean_size": 21.6}}}, {"quantity": "the mean static electronic polarisability, in Å³", "methods_and_checks": ["ωB97M-V without its VV10 term, in PySCF, with all electrons in x2c-TZVPPall and diffuse functions. The polarisability is the electronic part alone, from the dipole in small static fields. The check that follows covers only the members that are marked as within it. On 16 measured polarisabilities (of hydrides, halides, three metallocenes and OsO4), ωB97M-V is off by a mean of 0.31 Å³ (3.6%), which passes the limit of 6% that was set beforehand, as do its trends."], "members": [{"member": "Mo(NMe2)", "ωB97M-V": 15.8}, {"member": "MoCl(NMe2)", "ωB97M-V": 15.0}, {"member": "MoCl2(NMe2)", "ωB97M-V": 15.9}, {"member": "MoCl3(NMe2)", "ωB97M-V": 18.3}, {"member": "MoCl4(NMe2)", "note": "In the reference determinant of B2GP-PLYP-D3(BJ), MoCl4(NMe2) is a mixture of spins (⟨S²⟩ is 1.00, against 0.75 for a pure doublet), which makes B2GP-PLYP-D3(BJ) less sure.", "ωB97M-V": 21.4}]}]}